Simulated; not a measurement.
{"formula": "Sr3Ni2Ga9", "space_group": "Immm", "property": "electric field gradients and quadrupole couplings", "method": {"name": "r²SCAN", "program": "our DFT code", "known_error": "In our tests on 74 crystals, 83 quadrupole couplings of various elements lay typically 10% from the measured ones, and within 25% four times in five, though small ones can be far off."}, "notes": ["The gradients are for atoms at rest. Vzz is the tensor's principal value of largest size. A coupling is the size of eQVzz/h, for the isotope's tabulated quadrupole moment Q (Stone, IAEA, INDC(NDS)-0833, 2021). A site's number counts its element's sites in the structure's order.", "The gradient at Ni is less sure than the known error says. In our repeats of gradients over 0.3 × 10²¹ V/m² that passed our other checks, our DFT code's and VASP's sizes differed by over a quarter at 17 of 48 sites of Ni and 12 of 44 of Ir, against 4% of all others."], "caution": "Some of these results are doubtful; see the notes after them.", "values": {"sites": {"Sr1": {"Vzz_1e21_V_per_m2": -3.42, "asymmetry": 0.18, "isotope": "87Sr", "quadrupole_coupling_size_MHz": 25.2, "highest_NQR_line_MHz": 4.2}, "Sr2": {"Vzz_1e21_V_per_m2": -1.5, "asymmetry": 0.49, "isotope": "87Sr", "quadrupole_coupling_size_MHz": 11.1, "highest_NQR_line_MHz": 1.81}, "Ni": {"Vzz_1e21_V_per_m2": -0.29, "asymmetry": 0.88, "isotope": "61Ni", "quadrupole_coupling_size_MHz": 1.14, "highest_NQR_line_MHz": 0.64}, "Ga1": {"Vzz_1e21_V_per_m2": -6.38, "asymmetry": 0.46, "Vzz_axis": "along c", "isotope": "69Ga", "quadrupole_coupling_size_MHz": 26.4, "highest_NQR_line_MHz": 13.6}, "Ga2": {"Vzz_1e21_V_per_m2": -4.99, "asymmetry": 0.49, "Vzz_axis": "along a", "isotope": "69Ga", "quadrupole_coupling_size_MHz": 20.6, "highest_NQR_line_MHz": 10.7}, "Ga3": {"Vzz_1e21_V_per_m2": -7.73, "asymmetry": 0.78, "Vzz_axis": "towards a neighbouring Ni", "isotope": "69Ga", "quadrupole_coupling_size_MHz": 31.9, "highest_NQR_line_MHz": 17.5}}}, "structure": {"cell": {"a": 4.241, "b": 10.614, "c": 12.375}, "sites": [["Sr", "2a", 0, 0, 0], ["Sr", "4i", 0, 0, 0.3094], ["Ni", "4h", 0, 0.2269, 0.5], ["Ga", "2d", 0.5, 0, 0.5], ["Ga", "8l", 0, 0.2873, 0.1134], ["Ga", "8l", 0, 0.3415, 0.3313]], "relaxed_in": "r²SCAN", "starting_structure": "a calculated one from the Alexandria database"}, "ground_state": {"method": "r²SCAN", "program": "our DFT code", "energy_above_hull_meV_per_atom": 114, "magnetic_order": "none"}, "notes_on_the_results": {"notes": ["By Löwdin's projections, Ga1's p orbital along the axis of Vzz holds 0.76 electrons, and the two across it 0.69 each on average; Ga2's p orbital along the axis of Vzz holds 0.82 electrons, and the two across it 0.72 each on average; Ga3's p orbital along the axis of Vzz holds 0.79 electrons, and the two across it 0.65 each on average. These counts move charge from anions to cations, so they compare only between sites with like neighbours, and to about 0.03 electron. In our tests an imbalance of under 0.2 electron followed the gradient poorly.", "At Sr1, Sr2 and Ni, a coarser mesh of k-points may change the gradient by up to a quarter, or by 0.04 × 10²¹ V/m² where it is small.", "Where the asymmetry is near 1, Vzz's sign and axis say little."]}, "run_times": {"this_property": ["Our DFT code, r²SCAN single point with electric field gradients, 2 runs (14 atoms): 21 s (324 k-points) and 46 s (648 k-points) on 16 vCPUs (Intel Xeon).", "Our DFT code, r²SCAN single point (14 atoms, 324 k-points): 31 s on 16 vCPUs (Intel Xeon).", "Together these used 26 vCPU-minutes."]}}